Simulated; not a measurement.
{"formula": "AcMgSnBr", "space_group": "R-3m", "property": "spin–orbit splittings at the band edges", "method": {"name": "r²SCAN with spin–orbit coupling", "program": "dft", "known_error": "In our tests on 11 semiconductors with no atom heavier than tellurium, r²SCAN's split-off energies were typically 5% under the measured ones (in Carrier and Wei, arXiv:cond-mat/0403409), while its gaps are usually too narrow, and its spin splittings have had only one test against measurement (Sakano et al., arXiv:1205.3005)."}, "notes": ["The bands, and so the gap, were made self-consistent with spin–orbit coupling, with no atom moved.", "The crystal has an inversion, which with time reversal keeps every level twofold, so no band's spins are split.", "Coordinates of k are in the reciprocal axes of the conventional cell.", "The remaining notes are on the crystal's structure and ground state.", "With spin–orbit coupling a gap in r²SCAN+rVV10 is usually too narrow, so it needn't be nearer the real one than the gap without."], "caution": "The crystal's structure or ground state is in some doubt; see the notes after the results.", "values": {"r²SCAN_gap_without_the_coupling_eV": 0.86, "r²SCAN_gap_with_the_coupling_eV": 0.76, "valence_top_at": "Γ", "conduction_bottom_at": "zone-boundary point k = (0.5, 0, 0.5)", "valence_spin_splitting_meV": 0, "valence_spin_splitting_coefficient_α_eV_Å": 0, "conduction_spin_splitting_meV": 0, "conduction_spin_splitting_coefficient_α_eV_Å": 0}, "structure": {"cell": {"a": 4.827, "c": 38.738}, "sites": [["Ac", "6c", 0, 0, 0.0965], ["Mg", "6c", 0, 0, 0.3078], ["Sn", "6c", 0, 0, 0.3834], ["Br", "6c", 0, 0, 0.1953]], "relaxed_in": "r²SCAN+rVV10", "starting_structure": "a calculated one from the Alexandria database"}, "ground_state": {"method": "r²SCAN+rVV10", "program": "dft", "energy_above_hull_meV_per_atom": 50, "magnetic_order": "none"}, "notes_on_the_results": {"notes": ["Without the coupling, neither edge is a threefold level that lies clear of the other bands, so no split-off energy is given.", "The remaining notes are on the crystal's structure and ground state.", "The crystal's strongest bonds, judged by their lengths, formed layers before its relaxation, and now form a three-dimensional network.", "At its size, the gap in r²SCAN+rVV10 is typically 20 to 40% too narrow, by our tests, and can be under half the real one."]}, "run_times": {"this_property": ["r²SCAN single point, 2 runs (8 atoms): 9 s (49 k-points) and 23 s (169 k-points) on 4 vCPUs (Intel Xeon).", "r²SCAN single point with band energies, 2 runs (8 atoms, 100 k-points): 35 s (bands at 29 k-points) and 38 s (bands at 81 k-points) on 4 vCPUs (Intel Xeon).", "r²SCAN+SOC single point with band energies (8 atoms, 100 k-points, with a search for the band edges over many further k-points): 1.8 min on 16 vCPUs (Intel Xeon).", "Together these used 36 vCPU-minutes."]}}